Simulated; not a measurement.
{"formula": "Sr5(PO4)3F", "space_group": "P6_3/m", "property": "phonon spectrum", "method": {"name": "harmonic phonons by finite displacements in r²SCAN", "program": "The DFT code for the forces and phonopy 4.13 for the interpolation, with our own scripts for the force constants and sums", "known_error": "In our tests of r²SCAN on insulators without moments, the highest optical frequency at Γ, without any longitudinal shift, was typically 1.3% from the measured one (91 crystals) and the entropy at 298 K 1.2% (62), with nine in ten within about 6 and 4%, but one soft polar mode was 30% too low."}, "notes": ["The force constants are from frozen waves at 4 distinct wavevectors, on a superlattice that is at least 14 Å across.", "The LO–TO splitting is from Born charges and ε∞ found by perturbation theory with r²SCAN.", "The optical frequencies at Γ are without the shift of the longitudinal modes.", "The sums over the modes are given whether or not the crystal survives to each temperature, and leave out anharmonicity and thermal expansion.", "An instability between the calculated wavevectors could be missed, as could a weak one to a uniform strain.", "The Debye temperature is that of a Debye spectrum with the same mean frequency, and can lie far from the usual one, which rests on the sound waves.", "The dispersion's lines are in the reciprocal axes of the conventional cell, and run from Γ up to the wave that doubles the primitive cell. A point with * is interpolated, which is least sure for the lowest branches, and can make a real mode imaginary. At ζ = 0 the longitudinal modes have their shift for that direction. Only the lowest and the highest modes are listed, and … stands for the rest.", "The remaining notes are on the crystal's structure and ground state.", "The gap in r²SCAN is typically 20 to 30% too narrow, by our tests."], "values": {"has_imaginary_modes": false, "highest_frequency_cm-1": 1106, "optical_frequencies_at_gamma_cm-1": [57, 57, 65, 66, 71, 71, 80, 80, 91, 91, 95, 95, 100, 100, 111, 111, 117, 120, 121, 129, 134, 136, 144, 144, 144, 146, 147, 147, 151, 151, 154, 164, 164, 171, 171, 173, 173, 174, 185, 192, 193, 193, 193, 193, 195, 195, 199, 199, 199, 205, 211, 219, 219, 231, 231, 232, 232, 232, 232, 237, 237, 237, 242, 242, 242, 306, 306, 313, 313, 411, 415, 415, 416, 416, 434, 434, 436, 447, 447, 451, 460, 552, 552, 552, 560, 560, 564, 564, 566, 572, 573, 573, 581, 581, 586, 586, 590, 593, 593, 943, 943, 943, 944, 945, 945, 1014, 1017, 1017, 1022, 1022, 1024, 1024, 1031, 1033, 1033, 1034, 1034, 1035, 1050, 1051, 1070, 1070, 1102], "highest_longitudinal_frequency_at_gamma_cm-1": 1106, "frequencies_at_zone_boundary_cm-1": {"M": [42, 54, 55, 60, 63, 77, 78, 79, 86, 90, 90, 92, 96, 98, 98, 100, 102, 106, 108, 109, 116, 117, 118, 123, 124, 132, 133, 137, 140, 146, 149, 150, 154, 155, 158, 162, 167, 170, 171, 175, 184, 184, 189, 191, 192, 193, 199, 201, 202, 202, 205, 208, 209, 209, 210, 210, 228, 229, 233, 236, 237, 238, 244, 244, 245, 245, 249, 261, 306, 308, 315, 336, 411, 411, 414, 418, 430, 431, 433, 435, 441, 445, 455, 459, 552, 552, 552, 560, 561, 564, 566, 567, 568, 573, 578, 581, 582, 587, 589, 594, 596, 597, 942, 942, 943, 945, 945, 945, 1016, 1017, 1020, 1023, 1023, 1026, 1028, 1029, 1029, 1035, 1036, 1041, 1045, 1049, 1061, 1089, 1093, 1105], "A": [62, 62, 62, 62, 76, 76, 76, 76, 82, 82, 100, 100, 100, 100, 111, 111, 117, 117, 117, 117, 127, 127, 132, 132, 133, 133, 133, 133, 149, 149, 152, 152, 152, 152, 163, 163, 167, 167, 175, 175, 175, 175, 181, 181, 187, 187, 187, 187, 195, 195, 204, 204, 204, 204, 227, 227, 227, 227, 231, 231, 239, 239, 245, 245, 245, 245, 258, 258, 309, 309, 309, 309, 417, 417, 417, 417, 434, 434, 439, 439, 439, 439, 448, 448, 557, 557, 557, 557, 565, 565, 565, 565, 566, 566, 585, 585, 588, 588, 588, 588, 589, 589, 943, 943, 944, 944, 944, 944, 1017, 1017, 1017, 1017, 1024, 1024, 1024, 1024, 1030, 1030, 1063, 1063, 1064, 1064, 1064, 1064, 1086, 1086], "L": [70, 70, 71, 71, 76, 76, 85, 85, 88, 88, 93, 93, 104, 104, 106, 106, 110, 110, 118, 118, 118, 118, 125, 125, 130, 130, 144, 144, 147, 147, 156, 156, 160, 160, 164, 164, 165, 165, 169, 169, 174, 174, 178, 178, 185, 185, 189, 189, 199, 199, 202, 202, 213, 213, 220, 220, 228, 228, 232, 232, 237, 237, 243, 243, 246, 246, 256, 256, 310, 310, 314, 314, 417, 417, 422, 422, 432, 432, 436, 436, 439, 439, 453, 453, 557, 557, 558, 558, 560, 560, 566, 566, 569, 569, 577, 577, 588, 588, 589, 589, 592, 592, 942, 942, 944, 944, 945, 945, 1016, 1016, 1018, 1018, 1024, 1024, 1026, 1026, 1032, 1032, 1042, 1042, 1066, 1066, 1075, 1075, 1089, 1089]}, "dispersion_cm-1": {"(ζ, 0, 0)": {"ζ = 0": [0, 0, 0, 57, 57, 65, 66, 71, 71, 80, 86, 91, 91, 95, 95, 100, 100, 111, 111, 117, 120, 121, 129, "…", 1051, 1060, 1070, 1102, 1106], "ζ = 1/4*": [30, 31, 49, 56, 61, 71, 72, 78, 78, 86, 86, 88, 88, 92, 95, "…", 1049, 1064, 1077, 1100, 1105], "ζ = 1/2": [42, 54, 55, 60, 63, 77, 78, 79, 86, 90, 90, 92, 96, 98, 98, 100, "…", 1049, 1061, 1089, 1093, 1105]}, "(ζ, ζ, 0)": {"ζ = 0": [0, 0, 0, 57, 57, 65, 66, 71, 71, 80, 86, 91, 91, 95, 95, 100, 100, 111, 111, 117, 120, 121, 129, "…", 1051, 1060, 1070, 1102, 1106], "ζ = 1/3*": [43, 63, 63, 66, 66, 69, 71, 77, 77, 86, 95, 95, 95, 97, 100, 100, 109, 109, 112, 114, 114, 116, "…", 1039, 1039, 1043, 1055, 1055, 1093, 1093, 1100], "ζ = 1/2": [42, 54, 55, 60, 63, 77, 78, 79, 86, 90, 90, 92, 96, 98, 98, 100, "…", 1049, 1061, 1089, 1093, 1105]}, "(0, 0, ζ)": {"ζ = 0": [0, 0, 0, 57, 57, 66, 71, 71, 73, 80, 80, 91, 91, 95, 95, 100, 100, 111, 111, 117, 120, 122, 129, 134, "…", 1050, 1051, 1070, 1070, 1094, 1102], "ζ = 1/4*": [34, 34, 66, 68, 68, 70, 70, 74, 82, 82, 82, 89, 89, 99, 99, 109, 109, 115, 115, 118, 119, 129, 129, "…", 1052, 1059, 1070, 1070, 1091, 1094], "ζ = 1/2": [62, 62, 62, 62, 76, 76, 76, 76, 82, 82, 101, 101, 101, 101, 111, 111, 117, 117, 117, 117, 127, 127, 132, 132, 133, 133, 133, 133, 149, 149, 152, 152, 152, 152, 163, 163, 167, 167, 175, 175, 175, 175, 181, 181, "…", 1024, 1024, 1024, 1024, 1030, 1030, 1063, 1063, 1064, 1064, 1064, 1064, 1086, 1086]}}, "density_of_states": {"bin_width_cm-1": 100, "percent_of_modes": [11, 28, 15, 3, 10, 14, 0, 0, 0, 5, 14, 0]}, "mean_frequency_cm-1": 412, "mean_frequency_by_element_cm-1": {"Sr": 139, "P": 643, "O": 483, "F": 230}, "debye_temperature_of_the_mean_frequency_K": 790, "widest_gap_cm-1": 344, "branch_groups": [{"branches": 68, "range_cm-1": [0, 289], "kinetic_energy_percent": {"O": 44, "Sr": 43}}, {"branches": 4, "range_cm-1": [305, 341], "kinetic_energy_percent": {"F": 84}}, {"branches": 12, "range_cm-1": [410, 460], "kinetic_energy_percent": {"O": 99}}, {"branches": 18, "range_cm-1": [551, 598], "kinetic_energy_percent": {"O": 77, "P": 22}}, {"branches": 6, "range_cm-1": [942, 945], "kinetic_energy_percent": {"O": 100}}, {"branches": 18, "range_cm-1": [1014, 1106], "kinetic_energy_percent": {"O": 57, "P": 43}}], "zero_point_energy_meV_per_atom": 76.6, "vibrational_free_energy_meV_per_atom": {"50 K": 76, "100 K": 74, "200 K": 63, "298 K": 45, "600 K": -46, "1000 K": -219}, "vibrational_entropy_J_per_K_mol_atoms": {"50 K": 1.8, "100 K": 6.3, "200 K": 14.7, "298 K": 21.2, "600 K": 35.4, "1000 K": 47.2}, "isochoric_heat_capacity_J_per_K_mol_atoms": {"50 K": 4.0, "100 K": 9.3, "200 K": 14.8, "298 K": 17.9, "600 K": 22.2, "1000 K": 23.8}, "isochoric_specific_heat_at_298_K_J_per_g_K": 0.507, "mean_on_site_force_constant_N_per_m": {"Sr": 122, "P": 1019, "O": 317, "F": 72}, "rms_displacement_along_one_axis_at_298_K_Å": {"Sr": 0.087, "P": 0.072, "O": 0.106, "F": 0.155}, "rms_displacement_along_one_axis_at_0_K_Å": {"Sr": 0.041, "P": 0.041, "O": 0.062, "F": 0.075}, "rms_displacement_by_axis_at_298_K_Å": {"Sr": {"c": 0.08, "perpendicular to c": 0.091}, "P": {"c": 0.072, "perpendicular to c": 0.073}, "O": {"c": 0.103, "perpendicular to c": 0.108}, "F": {"c": 0.228, "perpendicular to c": 0.099}}}, "structure": {"cell": {"a": 9.725, "c": 7.299}, "sites": [["Sr", "4f", "1/3", "2/3", -0.0003], ["Sr", "6h", 0.0143, 0.2545, 0.25], ["P", "6h", 0.4001, 0.3679, 0.25], ["O", "6h", 0.1494, 0.6688, 0.25], ["O", "6h", 0.5362, 0.1197, 0.25], ["O", "12i", 0.0845, 0.3448, 0.5789], ["F", "2a", 0, 0, 0.25]], "relaxed_in": "r²SCAN", "starting_structure": "a measured one from the Crystallography Open Database"}, "ground_state": {"method": "r²SCAN", "program": "dft", "energy_above_hull_meV_per_atom": 0, "magnetic_order": "none"}, "notes_on_the_results": {"notes": ["The zone's boundary is listed only where a wave doubles the cell. The softest mode there has 45% of its kinetic energy on F, 29% on O and 24% on Sr. F moves furthest."]}, "run_times": {"this_property": ["r²SCAN single point, 108 runs: from 14 s (42 atoms, 48 k-points) to 1.7 min (84 atoms, 24 k-points) on 16 vCPUs, summing to 1.7 h.", "r²SCAN DFPT permittivity and Born charges with their ground state (42 atoms, 36 k-points, further k-points of its own for the field's response): 37 s on 16 vCPUs (AMD EPYC).", "phonopy, phonon spectrum and thermal properties from given force constants (42 atoms): 32 s on 4 vCPUs (Intel Xeon).", "phonopy, phonon density of states from given force constants (42 atoms): 11 s on 4 vCPUs (Intel Xeon).", "phonopy, phonon dispersion from given force constants (42 atoms): 3 s on 4 vCPUs (Intel Xeon).", "Together these used 28 vCPU-hours."]}}